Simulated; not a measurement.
{"formula": "Sr2CoUO6", "space_group": "P2_1/c", "property": "electronic permittivity and Born charges", "method": {"name": "HSE06 perturbation theory, with the ions held, on the structure from r²SCAN+U (U = 2.3 eV on Co and 1 eV on uranium), in its magnetic order", "program": "dft", "known_error": "In our tests of HSE06 on 15 magnetic insulators, beside four in which it gave no value or didn't finish, the electronic permittivity was typically 6% from the measured one, and no crystal's mean error was much over 10%, except in two compounds of Eu, whose values were 20 and 51% too high."}, "notes": ["The indices and the reflectance, at normal incidence, hold well below the gap and above the vibrations, and the polarisability is by Clausius and Mossotti's relation. A single permittivity is a mean over directions, and the single index and the reflectance follow from the mean electronic permittivity. The principal indices are listed lowest first, and the birefringence is their spread.", "Tensors have x along a and y in the plane of a and b, and a Born tensor is that of the atom at its site's listed position, with a row for each direction of the field. An element's sites are numbered in the structure's order.", "The structure's stability wasn't tested in HSE06.", "The values leave out spin–orbit coupling.", "The remaining notes are on the crystal's structure and ground state.", "In our tests on oxides, the gap in r²SCAN with a U missed measured ones by 0.5 eV on average, and was about as often too wide as too narrow.", "With spin–orbit coupling a gap in r²SCAN+U is usually too narrow, so it needn't be nearer the real one than the gap without.", "r²SCAN+U can choose the wrong magnetic order, or give one to a crystal that really has none."], "structure": {"cell": {"a": 5.793, "b": 5.839, "c": 10.008, "beta": 125.15}, "sites": [["Sr", "4e", 0.2402, 0.0365, 0.7486], ["Co", "2a", 0, 0, 0], ["U", "2d", 0.5, 0, 0.5], ["O", "4e", 0.1773, 0.2111, 0.4618], ["O", "4e", 0.2476, 0.7164, 0.4578], ["O", "4e", 0.3285, 0.0203, 0.252]], "relaxed_in": "r²SCAN+U (U = 2.3 eV on Co and 1 eV on uranium)", "starting_structure": "a calculated one from the Materials Project"}, "values": {"electronic_permittivity": 4.16, "refractive_index": 2.04, "principal_refractive_indices": [2.033, 2.037, 2.045], "birefringence": 0.013, "reflectance_below_the_gap": 0.117, "electronic_polarisability_Å3_per_formula_unit": 16.9, "electronic_permittivity_tensor": [[4.17, 0, 0.02], [0, 4.15, 0], [0.02, 0, 4.15]], "born_charges_e": [{"site": "Sr", "mean": 2.53, "tensor": [[2.58, 0.12, 0.11], [0.15, 2.51, 0.01], [-0.08, 0.11, 2.49]]}, {"site": "Co", "mean": 2.71, "tensor": [[2.65, 0.2, -0.3], [-0.19, 2.78, -0.03], [0.3, 0.03, 2.69]]}, {"site": "U", "mean": 5.63, "tensor": [[5.67, 0.16, 0.28], [-0.05, 5.55, -0.12], [-0.12, -0.11, 5.66]]}, {"site": "O1", "mean": -2.23, "tensor": [[-2.86, 1.05, -0.22], [1.11, -2.34, 0.17], [-0.22, 0.1, -1.5]]}, {"site": "O2", "mean": -2.24, "tensor": [[-2.31, -1.11, -0.24], [-1.09, -2.91, -0.37], [-0.22, -0.29, -1.49]]}, {"site": "O3", "mean": -2.22, "tensor": [[-1.57, 0.03, 0.36], [0.09, -1.43, 0.16], [0.44, 0.15, -3.68]]}]}, "ground_state": {"method": "r²SCAN+U", "program": "dft", "energy_above_hull_meV_per_atom": 12, "magnetic_order": "antiferromagnetic"}, "run_times": {"this_property": ["HSE06 single point (20 atoms, 18 k-points, spin-polarised): 7.7 min on 16 vCPUs (Intel Xeon).", "HSE06 DFPT permittivity and Born charges with their ground state (20 atoms, 18 k-points, spin-polarised): 11 min on 32 vCPUs (Intel Xeon).", "Together these used 8.1 vCPU-hours."]}}